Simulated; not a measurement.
{"formula": "Sr3Ag4Zn4", "space_group": "Immm", "property": "optical response and colour of a metal", "method": {"name": "r²SCAN", "program": "dft", "known_error": "In our tests on 21 metals, its reflectance near 633 nm missed the measured one by 4 percentage points in the median, but by 19 to 28 in copper, TiN and AuAl₂, and in an earlier test by 38 in VN."}, "notes": ["The spectrum is that of independent particles, without local fields or spin–orbit coupling. The free electrons' damping isn't calculated, but taken as 0.1 eV. The transitions between bands are smeared by 0.1 eV, and their lifetimes, which would smooth peaks and dips, are left out.", "A reflectance is a flat surface's at normal incidence, and the colour is that of its mirror reflection in daylight. They and ε are means over polarisations. The film is free-standing and has that mean ε, and the sunlight is AM1.5G. The sphere is far smaller than the wavelength, and a value for a range is a mean over photon energy.", "r²SCAN puts the filled d bands of Ag too high, so any transitions from them begin too low, in a true metal by some tenths of an eV.", "The lowest plasmon is taken as the first energy at which ε₁ rises through zero with an ε₂ under 2, or under 5 if that zero is sharp. The strongest peak of energy loss can lie far higher."], "caution": "The crystal's structure or ground state is in some doubt; see the notes after the results.", "structure": {"cell": {"a": 4.347, "b": 4.536, "c": 26.951}, "sites": [["Sr", "2a", 0, 0, 0], ["Sr", "4j", 0.5, 0, 0.3504], ["Ag", "4i", 0, 0, 0.4482], ["Ag", "4j", 0.5, 0, 0.1966], ["Zn", "4i", 0, 0, 0.2508], ["Zn", "4j", 0.5, 0, 0.0995]], "relaxed_in": "r²SCAN", "starting_structure": "a calculated one from the Alexandria database"}, "values": {"unscreened_plasma_energy_of_free_electrons_eV": 4.75, "least_unscreened_plasma_energy_over_polarisations_eV": 4.48, "polarisation_of_plasmon_and_onset": "along b", "lowest_plasmon_eV": 4.66, "interband_onset_eV": null, "width_of_clear_window_above_plasmon_eV": 0.0, "reflectance_percent": {"450 nm": 72, "550 nm": 71, "633 nm": 73, "650 nm": 74}, "permittivity_at_633_nm": {"ε1": -13, "ε2": 9.7}, "interband_ε2": {"0.5 eV": 92, "0.75 eV": 42, "1 eV": 30, "1.25 eV": 26, "1.5 eV": 17, "2 eV": 9.2, "3 eV": 3.4, "5 eV": 2.8}, "plasmonic_quality_−ε1/ε2_at_633_nm": 1.4, "colour_CIELAB": {"L*": 88, "a*": 0, "b*": 0, "C*": 0}, "sunlight_absorbed_by_an_opaque_piece_percent": 24, "daylight_through_a_10_nm_film_percent": 38, "width_of_hyperbolic_range_eV": 0.0, "absorption_of_a_small_sphere_in_water_um2_per_um3": {"400 to 700 nm": 27, "700 to 1350 nm": 3.9}, "mean_interband_ε2_from_800_to_2500_nm": 36}, "ground_state": {"method": "r²SCAN", "program": "dft", "energy_above_hull_meV_per_atom": 40, "magnetic_order": "none"}, "notes_on_the_results": {"notes": ["The free electrons' plasma energy is 4.75 eV (4.6 along a, 5.2 along b and 4.5 along c). The plasmon is given for light polarised along b, where the crystal conducts best. With the transitions between bands, the lowest plasmon lies at 4.66 eV, where that polarisation's ε₁ rises through zero and ε₂, with the free electrons' part, is 1.9. By axis, the lowest plasmons are: none under 8 eV (a zero at 4.39 eV is too damped) along a, 4.66 eV along b and 4.23 eV along c.", "Up to 8 eV, the mean ε₂ of the transitions between bands has a local peak of 3.5 at 5.7 eV. For light polarised along b, the ε₂ of the transitions between bands is already over 1 at 0.3 eV, the lowest energy that is looked at, so no onset is given. It is over 1 at the plasmon, so no clear window, in which it would stay under 1, opens there.", "At 633 nm, by axis, ε is −6.7 + 8.6i along a, −16 + 9.8i along b and −17 + 11i along c. Depending on the polarisation, it reflects 61% along a, 79% along b and 79% along c, a contrast of 18 points.", "Between 0.5 and 5 eV, a small sphere of it in water absorbs with its most prominent peak at 3.57 eV, where its cross-section for each volume is 206 μm² per μm³ and ε is −3.5 + 1.4i for the polarisation that absorbs most. The sphere's plasmon needs ε₁ near −3.5 and a small ε₂.", "From 5.25 eV to 6.37 eV, ε₁ is negative for one polarisation and positive for another, and that is the widest of several such stretches. But to count as hyperbolic it has to be larger in size than ε₂ in both, and no such range is 0.05 eV wide. Within that stretch it comes nearest at 5.88 eV, where ε is 0.59 + 3.2i along a, −0.43 + 3.8i along b and −0.81 + 3.3i along c.", "The remaining notes are on the crystal's structure and ground state.", "Another structure of this formula, one from Alexandria in space group Immm too but with its atoms arranged differently, lies 6 meV per atom below the crystal."]}, "run_times": {"this_property": ["r²SCAN single point with independent-particle optics (11 atoms, 240 k-points, 170 bands, k·p interpolation between the k-points): 2.4 min on 4 vCPUs (AMD EPYC)."]}}